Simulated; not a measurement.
{"formula": "C15H26O3S", "space_group": "P1", "property": "relaxed structure and formation energy", "method": {"name": "r²SCAN+rVV10", "program": "dft", "known_error": "On molecular and organic crystals with hydrogen in our tests, none with a Hubbard U, it put 14 formation energies 0.1 eV per atom below their measured enthalpies, and made volumes 5% too small, on average. Its competing phases and elements may have used any of our builds. Put on one zero, their energies agreed within 0.13 meV per atom in nine of ten, but about one magnetic run in fifty ended in another state."}, "notes": ["The hull is built from a list of measured and predicted phases of these elements, in the same method. Most of those were relaxed by a learned potential and then loosely by DFT, which in a few left the potential's cell as it was.", "The formation energy leaves out zero-point energy, which matters with so much hydrogen.", "The cohesive energy is relative to free atoms, and not to free molecules.", "An organic compound can lie far above the hull and still keep, since its bonds change only over high barriers.", "The groups are judged by their atoms' distances, and leave out bonds to metals.", "A label such as C1 counts that element's sites, in the structure's order.", "The formation energy is relative to graphite, H₂ molecules, O₂ molecules and orthorhombic S₈.", "Our list of phases has no other structure of this formula, so none was compared.", "In a crystal of molecules, the gap in r²SCAN+rVV10 was typically 35 to 45% narrower than by G₀W₀ in our tests."], "caution": "Some of these results are doubtful; see the notes after them.", "structure": {"cell": {"a": 5.3, "b": 6.236, "c": 11.814, "alpha": 85.74, "beta": 91.07, "gamma": 66.35}, "sites": [["C", "1a", 0, 0, 0], ["C", "1a", -0.0325, 0.2079, 0.0698], ["C", "1a", -0.0108, 0.2473, 0.6821], ["C", "1a", 0.0968, 0.8268, 0.7481], ["C", "1a", 0.0963, 0.0593, 0.7826], ["C", "1a", 0.1578, 0.9378, 0.5445], ["C", "1a", 0.1572, 0.1696, 0.578], ["C", "1a", 0.265, 0.7485, 0.6439], ["C", "1a", 0.4561, 0.626, 0.2664], ["C", "1a", 0.5158, 0.2109, 0.3243], ["C", "1a", 0.4803, 0.4468, 0.3658], ["C", "1a", 0.7217, 0.301, 0.1446], ["C", "1a", 0.6988, 0.5324, 0.1904], ["C", "1a", 0.7537, 0.1207, 0.2451], ["C", "1a", 0.9145, 0.1401, 0.8825], ["H", "1a", -0.0509, 0.0829, 0.2923], ["H", "1a", -0.0535, 0.9639, 0.5185], ["H", "1a", -0.0054, 0.4109, 0.7075], ["H", "1a", 0.2131, 0.8707, 0.0047], ["H", "1a", 0.1559, 0.1916, 0.1154], ["H", "1a", 0.1794, 0.692, 0.8195], ["H", "1a", 0.0745, 0.3064, 0.5073], ["H", "1a", 0.2605, 0.5835, 0.6204], ["H", "1a", 0.2649, 0.6669, 0.2156], ["H", "1a", 0.2824, 0.8813, 0.471], ["H", "1a", 0.3247, 0.2297, 0.2791], ["H", "1a", 0.3696, 0.148, 0.5972], ["H", "1a", 0.4552, 0.4481, 0.0173], ["H", "1a", 0.4732, 0.8803, 0.8522], ["H", "1a", 0.2987, 0.5128, 0.4166], ["H", "1a", 0.4811, 0.7121, 0.6653], ["H", "1a", 0.4435, 0.7909, 0.2973], ["H", "1a", 0.5507, 0.0803, 0.3966], ["H", "1a", 0.677, 0.6622, 0.1194], ["H", "1a", 0.6972, 0.1855, 0.859], ["H", "1a", 0.7675, 0.9565, 0.2131], ["H", "1a", 0.6582, 0.4223, 0.4224], ["H", "1a", 0.8651, 0.912, 0.0241], ["H", "1a", 0.7728, 0.2818, 0.6621], ["H", "1a", 0.8821, 0.8527, 0.73], ["H", "1a", 0.8919, 0.4997, 0.2385], ["O", "1a", 0.3693, 0.0358, 0.8126], ["O", "1a", 0.4741, 0.3341, 0.0815], ["O", "1a", 0.6357, 0.5989, 0.9252], ["S", "1a", 0.9264, 0.4056, 0.9372]], "relaxed_in": "r²SCAN+rVV10", "before_relaxation": {"source": "a measured one from the Crystallography Open Database", "space_group": "P1", "cell": {"a": 5.29, "b": 6.432, "c": 12.429, "alpha": 86.64, "beta": 88.36, "gamma": 65.8}, "sites": [["C", "1a", 0, 0, 0], ["C", "1a", 0.0029, 0.2078, 0.0643], ["C", "1a", 0.0899, 0.2341, 0.7032], ["C", "1a", 0.1504, 0.8352, 0.7569], ["C", "1a", 0.1552, 0.0552, 0.7953], ["C", "1a", 0.272, 0.9289, 0.569], ["C", "1a", 0.2808, 0.1477, 0.6064], ["C", "1a", 0.3416, 0.7494, 0.6607], ["C", "1a", 0.5889, 0.5958, 0.2917], ["C", "1a", 0.6374, 0.1982, 0.3366], ["C", "1a", 0.6506, 0.4075, 0.3803], ["C", "1a", 0.784, 0.2999, 0.1518], ["C", "1a", 0.7909, 0.5133, 0.1974], ["C", "1a", 0.835, 0.1159, 0.2419], ["C", "1a", 0.9462, 0.1486, 0.8863], ["H", "1a", 0.0238, 0.0646, 0.2671], ["H", "1a", 0.0885, 0.9618, 0.5421], ["H", "1a", 0.1079, 0.3676, 0.7281], ["H", "1a", 0.1756, 0.8674, 0.0023], ["H", "1a", 0.1875, 0.1661, 0.0945], ["H", "1a", 0.2076, 0.719, 0.8153], ["H", "1a", 0.2238, 0.2637, 0.5479], ["H", "1a", 0.3261, 0.6148, 0.636], ["H", "1a", 0.4008, 0.6426, 0.2664], ["H", "1a", 0.4036, 0.8712, 0.5105], ["H", "1a", 0.4498, 0.2338, 0.3137], ["H", "1a", 0.4692, 0.1185, 0.6257], ["H", "1a", 0.4759, 0.4487, 0.0615], ["H", "1a", 0.5062, 0.8839, 0.8542], ["H", "1a", 0.5168, 0.4618, 0.4383], ["H", "1a", 0.5318, 0.7059, 0.6826], ["H", "1a", 0.6037, 0.7272, 0.3206], ["H", "1a", 0.6858, 0.0778, 0.393], ["H", "1a", 0.7433, 0.6337, 0.141], ["H", "1a", 0.7591, 0.1827, 0.8607], ["H", "1a", 0.8154, 0.9862, 0.2132], ["H", "1a", 0.8336, 0.3686, 0.4093], ["H", "1a", 0.8492, 0.9574, 0.0214], ["H", "1a", 0.8994, 0.28, 0.6811], ["H", "1a", 0.9627, 0.8631, 0.7372], ["H", "1a", 0.9772, 0.4794, 0.2214], ["O", "1a", 0.4238, 0.018, 0.8335], ["O", "1a", 0.5143, 0.3474, 0.1093], ["O", "1a", 0.6615, 0.5904, 0.9415], ["S", "1a", 0.9535, 0.4054, 0.9434]]}}, "values": {"formation_energy_eV_per_atom": -0.243, "energy_above_hull_meV_per_atom": 114, "cohesive_energy_eV_per_atom": 4.42, "band_gap_eV": 4.73, "gap_is_direct": false, "least_direct_gap_eV": 4.79, "density_g_per_cm3": 1.34, "volume_Å3_per_atom": 7.91, "magnetic_order": "none", "covalent_groups_of_non_metals_per_formula_unit": {"C15H26O3S": 1}, "dimensions_of_bonding": 0, "is_polar": true, "nearest_neighbours_Å": {"H–O": 0.97, "C–H": 1.09, "C–O": 1.43, "O–S": 1.52}, "neighbours": {"C1, C3, C4, C6, C7, C8, C9, C10, C11, C13 and C14": "2 H at 1.09 to 1.10 Å (106 to 109° apart) and 2 C at 1.52 to 1.54 Å (C–C–C 97 to 112°)", "C2 and C15": "1 H at 1.09 Å, 2 C at 1.52 to 1.54 Å (C–C–C 119 to 120°) and 1 S at 1.84 to 1.87 Å", "C5 and C12": "1 O at 1.43 Å and 3 C at 1.52 to 1.54 Å", "H1, H2, H3, H4, H5, H6, H7, H8, H9, H10, H11, H12, H15, H16, H17, H18, H19, H20, H21, H22, H23, H24, H25 and H26": "1 C at 1.09 to 1.10 Å", "H13 and H14": "1 O at 0.97 to 0.98 Å, facing 1 O at 1.76 to 1.90 Å (O–H···O 146 to 176°)", "O1 and O2": "1 H at 0.97 to 0.98 Å and 1 C at 1.43 Å", "O3": "1 S at 1.52 Å", "S": "1 O at 1.52 Å and 2 C at 1.84 and 1.87 Å"}, "lowest_mixture_of_other_formulas": [{"formula": "CH4", "space_group": "I-43m", "share_of_atoms": 0.556, "formation_energy_eV_per_atom": -0.258, "structure_is_from": "the Materials Project"}, {"formula": "C", "share_of_atoms": 0.222}, {"formula": "H2O", "space_group": "R-3", "share_of_atoms": 0.2, "formation_energy_eV_per_atom": -1.067, "structure_is_from": "the Materials Project"}, {"formula": "S", "share_of_atoms": 0.022}], "energy_above_that_mixture_meV_per_atom": 114}, "measured": ["Measured at an unlisted temperature: a = 5.290 Å, b = 6.432 Å, c = 12.429 Å, α = 86.64°, β = 88.36° and γ = 65.80° (Carroccia et al., Organic & biomolecular chemistry, 2014; COD 7153691). The relaxed volume is 7.5% smaller. In the measured cell, the relaxed fractional coordinates put the farthest atom 0.67 Å from its measured place.", "Measured: volume 8.56 Å³/atom (293 K, diffraction)."], "notes_on_the_results": {"notes": ["DFT reaches this structure both by itself and after a learned potential has taken the relaxation's first steps. No distortion of lower symmetry was looked for, except any that an order of spins or orbitals brings, so the crystal may be unstable against one.", "The crystal's relaxation moved far from the starting structure.", "Its volume ends 8% smaller than in the measured structure from which it began. The calculation leaves out thermal and zero-point expansion.", "The strongest bonds, judged by their lengths, form separate C₁₅H₂₆O₃S groups, and the shortest contact between those is H–O at 1.76 Å. Between atoms other than H it is O–O at 2.74 Å.", "No moments survive from a start with parallel spins.", "The band gap is indirect, from the zone-boundary point k = (0.5, 0.5, 0) to the zone-boundary point k = (0, 0.5, 0.5). The least direct gap lies at the zone-boundary point k = (0.5, 0.5, 0). Here k is in the reciprocal axes of the conventional cell."]}, "run_times": {"relaxation_and_ground_state": ["The learned potential PET-MAD, first guess at the structure, which DFT may not use (45 atoms): 89 s on 4 vCPUs (AMD EPYC).", "r²SCAN+rVV10 single point, 2 runs (45 atoms, 24 k-points, spin-polarised): 18 to 20 s each on 16 vCPUs (AMD EPYC).", "r²SCAN+rVV10 relaxation, 5 runs (45 atoms): from 9 s (18 k-points, 2 steps) to 32 s (24 k-points, 14 steps) on 16 vCPUs (AMD EPYC), summing to 1.7 min.", "r²SCAN+rVV10 single point with band energies, 3 runs (45 atoms, 32 k-points): from 16 s to 22 s (both of those: bands at 45 k-points) on 16 vCPUs (AMD EPYC), summing to 59 s.", "Together these used 59 vCPU-minutes."]}}